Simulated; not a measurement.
{"formula": "Ag5Au4Sn", "space_group": "P-1", "property": "plasma frequency and Fermi velocity", "method": {"name": "r²SCAN", "program": "The DFT code and BoltzTraP2 26.3.1", "known_error": "In our tests on 28 metals, its plasma frequencies missed the measured ones by 13% in the median and were mostly too high, most of all in the magnets Fe and FeSn, at 1.7 and 2.6 times the measured."}, "notes": ["BoltzTraP2 interpolated the bands from 12772 irreducible k-points. The sums over the Fermi surface are at 300 K, without spin–orbit coupling. The plasma frequency is Drude's, unscreened. All electrons are taken to have one mean free path λ, which isn't calculated. Correlations that make electrons heavier are left out."], "values": {"plasma_frequency_eV": 6.35, "rms_fermi_velocity_1e5_m_per_s": 9.98, "resistivity_times_mean_free_path_1e-16_ohm_m2": 12.9, "lowest_plasma_frequency_eV": 5.79, "highest_plasma_frequency_eV": 6.77, "resistivity_times_mean_free_path_along_best_axis_1e-16_ohm_m2": 11.4, "resistivity_times_mean_free_path_along_worst_axis_1e-16_ohm_m2": 15.1}, "structure": {"cell": {"a": 5.037, "b": 5.89, "c": 6.592, "alpha": 76.32, "beta": 75.1, "gamma": 74.74}, "sites": [["Ag", "1a", 0, 0, 0], ["Ag", "2i", 0.2046, 0.2958, 0.5957], ["Ag", "2i", 0.4038, 0.0965, 0.2024], ["Au", "2i", 0.1985, 0.8012, 0.599], ["Au", "2i", 0.3946, 0.606, 0.203], ["Sn", "1c", 0, 0.5, 0]], "relaxed_in": "r²SCAN", "starting_structure": "a calculated one from the Alexandria database"}, "ground_state": {"method": "r²SCAN", "program": "dft", "energy_above_hull_meV_per_atom": 30, "magnetic_order": "none"}, "notes_on_the_results": {"notes": ["The plasma frequency is 6.77 eV at 12° from the normal to the bc plane, 6.44 at 5° from the normal to the ab plane and 5.79 at 6° from b, with a root mean square of 6.35. On their own k-mesh, these sums have 0.28 states per eV and atom at the Fermi level.", "The resistivity times λ is 11.4 × 10⁻¹⁶ Ω m² at 9° from the normal to the bc plane, 12.7 at 8° from the normal to the ab plane and 15.1 at 8° from b, with a harmonic mean of 12.9."]}, "run_times": {"this_property": ["r²SCAN single point with band energies, 30 runs (10 atoms, 240 k-points): from 16 s (bands at 212 k-points) to 44 s (bands at 798 k-points) on 16 vCPUs (AMD EPYC), summing to 16 min.", "BoltzTraP2, band interpolation and Boltzmann transport, 3 runs (10 atoms): from 9 s (5 bands, 212 irreducible k-points) to 15 s (6 bands, 1,597 irreducible k-points) on 4 vCPUs (AMD EPYC), summing to 36 s.", "BoltzTraP2, band interpolation and Boltzmann transport, 2 runs (10 atoms, 6 bands): 67 s (4,422 irreducible k-points) and 7.3 min (12,772 irreducible k-points) on 32 vCPUs.", "Together these used 8.7 vCPU-hours."]}}